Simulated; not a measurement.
{"formula": "TaCl5", "space_group": "C2/m", "property": "relaxed structure and ground state", "method": {"name": "rev-vdW-DF2", "program": "VASP 6.6.1", "in_general": "The crystal is relaxed with density functional theory in VASP, a plane-wave PAW code, using rev-vdW-DF2, a nonlocal van der Waals functional, with spin. DFT starts from a learned potential's guess (PET-MAD or PET-OMat) where that lies near the starting structure, and from the starting structure too where the guess goes far. A few collinear magnetic orders are tried wherever a moment survives, and the relaxation keeps the starting symmetry unless such an order lowers it. All this is at 0 K, for perfectly ordered crystals, without zero-point energy, spin–orbit coupling or a Hubbard U. VASP gives the energies, forces and stresses, and our own optimiser moves the atoms and the cell, with the stress corrected for the finite cutoff."}, "values": {"volume_Å3_per_atom": 26.41, "density_g_per_cm3": 3.75, "formation_energy_eV_per_atom": -1.518, "band_gap_eV": 2.66, "least_direct_gap_eV": 2.67, "magnetic_order": "none"}, "structure": {"cell": {"a": 18.351, "b": 17.805, "c": 5.821, "beta": 90.5}, "sites": [["Ta", "4g", 0, 0.1105, 0], ["Ta", "8j", 0.1668, 0.3894, 0.4845], ["Cl", "4i", 0.052, 0, 0.228], ["Cl", "4i", 0.2813, 0, 0.7405], ["Cl", "4i", 0.3853, 0, 0.291], ["Cl", "8j", 0.056, 0.1918, 0.2449], ["Cl", "8j", 0.0648, 0.4023, 0.249], ["Cl", "8j", 0.1019, 0.0975, 0.7704], ["Cl", "8j", 0.1108, 0.3084, 0.7276], ["Cl", "8j", 0.2227, 0.3083, 0.2418], ["Cl", "8j", 0.2312, 0.0975, 0.2805]], "relaxed_in": "rev-vdW-DF2", "starting_structure": "a measured one from the Crystallography Open Database", "before_relaxation": {"space_group": "C2/m", "cell": {"a": 18.278, "b": 17.766, "c": 5.85, "beta": 90.62}, "sites": [["Ta", "4g", 0, 0.1106, 0], ["Ta", "8j", 0.1667, 0.3893, 0.4772], ["Cl", "4i", 0.052, 0, 0.225], ["Cl", "4i", 0.2806, 0, 0.7446], ["Cl", "4i", 0.3858, 0, 0.3014], ["Cl", "8j", 0.056, 0.1915, 0.2408], ["Cl", "8j", 0.0651, 0.4019, 0.244], ["Cl", "8j", 0.1021, 0.0974, 0.7735], ["Cl", "8j", 0.1109, 0.3089, 0.7155], ["Cl", "8j", 0.2226, 0.3087, 0.2389], ["Cl", "8j", 0.2316, 0.0976, 0.2893]]}}, "measured": ["Measured at 193 K: a = 18.278 Å, b = 17.766 Å, c = 5.850 Å and β = 90.62° (Rabe and Müller, Zeitschrift für Kristallographie - New Crystal Structures 215, 1, 2000; COD 8101222). The relaxed volume is 0.1% larger. In the measured cell, the relaxed fractional coordinates put every atom within 0.08 Å of its measured place."], "notes_on_the_results": {"notes": ["Relaxed TaCl₅: space group C2/m, 36 atoms in the primitive cell, 26.41 Å³ per atom, 3.75 g/cm³", "Neighbours: Ta1 and Ta2 have 6 Cl at 2.27 to 2.55 Å [TaCl₆ octahedron, uneven bonds, angles 79 to 101°]. Cl1, Cl2 and Cl3 have 2 Ta at 2.55 Å (101° apart). Cl4, Cl5, Cl6, Cl7, Cl8 and Cl9 have 1 Ta at 2.27 to 2.32 Å. The shortest Ta–Ta distance is 3.93 Å.", "The strongest bonds, judged by their lengths, form separate Ta₂Cl₁₀ groups, and the shortest contact between those is Cl–Cl at 3.57 Å.", "Formation energy: −1.518 eV per atom, from bcc Ta (space group Im-3m) and Cl₂ molecules.", "Magnetism: no moments survive from a start with parallel spins.", "Band gap (rev-vdW-DF2): 2.66 eV, indirect, from Γ to the zone-boundary point k = (1, 0, 0). The least direct gap is 2.67 eV, at Γ. Here k is in the reciprocal axes of the conventional cell."]}, "run_times": {"this_calculation": ["The learned potential PET-MAD, first guess at the structure, which DFT may not use (36 atoms): 17 s on 4 vCPUs (AMD EPYC).", "VASP, rev-vdW-DF2 single point (36 atoms, 4 k-points, spin-polarised, light settings): 1.9 min on 32 vCPUs (Intel Xeon).", "The learned potential PET-OMat, finite-difference Hessian to precondition DFT's relaxation, 2 runs (36 atoms): 11 to 13 s each on 4 vCPUs (AMD EPYC).", "VASP, rev-vdW-DF2 relaxation, 2 runs (36 atoms, 5 steps): 7.4 min (4 k-points) and 32 min (24 k-points) on 32 vCPUs.", "VASP, rev-vdW-DF2 single point with band energies (36 atoms, 12 k-points, bands at 61 k-points): 9.7 min on 32 vCPUs (Intel Xeon).", "Together these used 27 vCPU-hours."]}}